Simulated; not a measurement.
{"formula": "RbK3In2Br6", "space_group": "C2/m", "property": "orbital make-up of the electronic states", "method": {"name": "r²SCAN+rVV10, with Löwdin's projections of the states", "program": "our DFT code", "known_error": "In our tests on 61 crystals, our DFT code and VASP agreed within 0.05 eV on a centre and 1 point on a share nine times in ten, but another choice of orbitals often changes a share by 10 to 60% of itself, and typically moves a centre by 0.1 eV, or by 0.3 for an early metal's d and 0.7 for a metal's p."}, "notes": ["Our DFT code projects the states on free atoms' orbitals, made orthogonal by Löwdin's method, and our own script averages over energy, so counts and shares are approximate.", "A shell's centre is the mean energy of the middle 80% of its filled states, over all its element's atoms, and its marks are the means around their 10% and 90% points. Its count includes its share of the bonds, so a formally empty shell has one too.", "Energies are from the valence-band top, and states are counted down to −17 eV. A shell may have gaps between its marks, so its centre is a mean and needn't be a level. Weight in a distant band can pull a mark far out, and the centre too.", "The shares of the highest filled and the lowest empty state are means over any states that are degenerate with them. Those within 0.3 eV can differ, since a flatter band nearby can outweigh that state.", "The rest of the states lies in shells that aren't named, such as most elements' outer s, or in no orbital, as between the atoms. Most metals' empty p shells aren't projected on, so their neighbours' counts and shares take in part of that weight.", "These states are calculated without spin–orbit coupling, which would split Br 4p, In 5p and Rb 4p.", "The remaining notes are on the crystal's structure and ground state.", "The gap of a halide in r²SCAN+rVV10 is typically 25 to 35% too narrow, by our tests."], "values": {"filled_shells": {"Rb 4p": {"electrons_per_atom": 6.0, "centre_eV": -9.97, "lower_mark_eV": -10.0, "upper_mark_eV": -9.9}, "K 3p": {"electrons_per_atom": 6.0, "centre_eV": -12.72, "lower_mark_eV": -12.9, "upper_mark_eV": -12.6}, "In 5s": {"electrons_per_atom": 1.9, "centre_eV": -2.17, "lower_mark_eV": -3.9, "upper_mark_eV": -0.1}, "In 5p": {"electrons_per_atom": 0.8, "centre_eV": null, "lower_mark_eV": null, "upper_mark_eV": -1.9}, "Br 4p": {"electrons_per_atom": 5.6, "centre_eV": -1.89, "lower_mark_eV": -2.8, "upper_mark_eV": -1.2}}, "shares_within_0.3_eV_of_the_valence_band_top_percent": {"Br 4p": 53, "In 5s": 44, "the rest": 3}, "shares_within_0.3_eV_of_the_conduction_band_bottom_percent": {"In 5p": 67, "Br 4p": 6, "the rest": 27}, "shares_of_the_highest_filled_state_percent": {"Br 4p": 59, "In 5s": 39, "the rest": 3}, "shares_of_the_lowest_empty_state_percent": {"In 5p": 60, "Br 4p": 3, "the rest": 38}}, "structure": {"cell": {"a": 20.42, "b": 4.653, "c": 9.38, "beta": 104.08}, "sites": [["Rb", "2a", 0, 0, 0], ["K", "2c", 0, 0, 0.5], ["K", "4i", 0.3332, 0, 0.168], ["In", "4i", 0.3324, 0, 0.6655], ["Br", "4i", 0.1661, 0, 0.5857], ["Br", "4i", 0.1701, 0, 0.0816], ["Br", "4i", 0.4989, 0, 0.2594]], "relaxed_in": "r²SCAN+rVV10", "starting_structure": "a calculated one from the Alexandria database"}, "ground_state": {"method": "r²SCAN+rVV10", "program": "our DFT code", "energy_above_hull_meV_per_atom": 37, "magnetic_order": "none"}, "notes_on_the_results": {"notes": ["Part of In 5p lies far down, among the s bands, which pull its lower mark down to −14.2 eV, and can pull its centre too, which comes out at −3.73 eV, so neither is given as a value.", "The highest energy at which Rb 4p holds most of the states is −9.92 eV, and the next band begins 5.95 eV above that. The highest energy at which K 3p holds most of the states is −12.57 eV, and the next band begins 2.55 eV above that."]}, "run_times": {"this_property": ["Our DFT code, r²SCAN+rVV10 single point with density of states (12 atoms, 108 k-points, 864-point k-mesh for the density of states): 78 s on 16 vCPUs (Intel Xeon)."]}}